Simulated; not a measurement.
{"formula": "CoHfTe2", "space_group": "Cmce", "property": "magnetic ground state among collinear orders", "method": {"name": "r²SCAN+rVV10", "program": "dft", "known_error": "On metals of V to Ni other than oxides and halides in our tests, it told rightly whether a magnet has a net moment or is an antiferromagnet in 82 of 96, made strong magnets' net moments 14% too large on average, and gave moments to 13 of 22 that have no magnetic order. Its competing phases and elements may have used any of our builds. Put on one zero, their energies agreed within 0.13 meV per atom in nine of ten, but about one magnetic run in fifty ended in another state."}, "notes": ["The moments are spins alone, and a site's is that within a sphere whose radius is about 0.4 of its atom's shortest bond.", "A label such as Te2 counts that element's sites, in the structure's order.", "The values with spin–orbit coupling rest on a further run, with no atom moved and the spins started along c. All the others leave it out.", "Plain r²SCAN's moments in the antiferromagnetic metals that we tested were about right where the measured ones are large, but 1 to 2 μB too high where those are about 2 μB or less. Plain r²SCAN also gives moments, small or large, to many metals that have no magnetic order.", "r²SCAN puts the magnetic metals Cr, Fe and Co too low in energy beside many of their compounds, so this crystal's energy above the hull may be too high."], "caution": "Some of these results are doubtful; see the notes after them.", "values": {"magnetic_order": "antiferromagnetic", "kind_of_order_is_decided_in_this_method": false, "net_moment_μB_per_formula_unit": 0.0, "site_moments_μB": {"Co": [1.17, -1.17], "Hf": [0.12, -0.12], "Te2": [0.03, -0.03]}, "with_spin_orbit": {"sizes_of_spin_moments_μB": {"Co": 1.16}}, "without_it_on_the_same_k_points": {"sizes_of_spin_moments_μB": {"Co": 1.17}}, "list_of_orders": [{"order": "the ground state's order (spins opposed in none of the Co–Co pairs at 2.67 Å, none at 4.17 Å and half at 6.54 Å)", "energy_meV_per_magnetic_atom": -0.3}, {"order": "parallel spins", "energy_meV_per_magnetic_atom": 0}, {"order": "spins opposed in none of the Co–Co pairs at 2.67 Å, half at 4.17 Å and none at 6.54 Å", "energy_meV_per_magnetic_atom": 23}, {"order": "spins opposed in none of the Co–Co pairs at 2.67 Å, half at 4.17 Å and 3/4 at 6.54 Å", "energy_meV_per_magnetic_atom": 30}, {"order": "spins opposed in all of the Co–Co pairs at 2.67 Å, all at 4.17 Å and none at 6.54 Å", "energy_meV_per_magnetic_atom": 91}]}, "structure": {"cell": {"a": 7.955, "b": 14.804, "c": 6.539}, "sites": [["Co", "8f", 0, 0.0586, 0.1541], ["Hf", "8d", 0.2896, 0, 0], ["Te", "8e", 0.25, 0.1608, 0.25], ["Te", "8f", 0, 0.1091, 0.7695]], "relaxed_in": "r²SCAN+rVV10", "starting_structure": "a calculated one from the Alexandria database"}, "ground_state": {"method": "r²SCAN+rVV10", "program": "dft", "energy_above_hull_meV_per_atom": 146}, "notes_on_the_results": {"notes": ["By their coarse meshes of k-points, the list's energies can be several meV off.", "The magnetic order is undecided, since the lowest states are too close to rank with confidence. One of them has a net moment of 1.0 μB per formula unit, and the values are for another. Spins are parallel out to 5.43 Å, and opposed in half of the Co–Co pairs at 6.54 Å and in none at 6.61 Å. The spins form (010) layers 1.7 to 5.7 Å apart, two up and two down.", "This is the lowest state found from 19 collinear starts. The list's distances and energies, per Co, are from rougher runs with fewer k-points, on the structure relaxed from parallel spins. With the two compared states relaxed and with the full k-points, this state lies 1.0 meV per Co below parallel spins. The list leaves out further states, from +42 up."]}}